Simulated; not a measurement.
{"formula": "SrCa7Mn6Ti2O22", "space_group": "P1", "property": "plasma frequency and Fermi velocity", "method": {"name": "r²SCAN+U (U = 1.7 eV on Mn and 1.4 eV on Ti)", "program": "The DFT code and BoltzTraP2 26.3.1", "known_error": "In our tests on 28 metals, its plasma frequencies missed the measured ones by 13% in the median and were mostly too high, most of all in the magnets Fe and FeSn, at 1.7 and 2.6 times the measured."}, "notes": ["BoltzTraP2 interpolated the bands from 246 irreducible k-points. The sums over the Fermi surface are at 300 K, without spin–orbit coupling. The plasma frequency is Drude's, unscreened. All electrons are taken to have one mean free path λ, which isn't calculated. Correlations that make electrons heavier are left out.", "These figures depend on the U, and this method can leave a real Mott insulator metallic.", "These are the figures of the magnetic order that is given, and can change much with that order.", "The remaining notes are on the crystal's structure and ground state.", "r²SCAN+U can choose the wrong magnetic order, or give one to a crystal that really has none."], "caution": "The crystal's structure or ground state is in some doubt; see the notes after the results.", "values": {"plasma_frequency_eV": 1.47, "rms_fermi_velocity_1e5_m_per_s": 4.63, "resistivity_times_mean_free_path_1e-16_ohm_m2": 111, "lowest_plasma_frequency_eV": 1.25, "highest_plasma_frequency_eV": 1.76, "resistivity_times_mean_free_path_along_best_axis_1e-16_ohm_m2": 86.0, "resistivity_times_mean_free_path_along_worst_axis_1e-16_ohm_m2": 141, "spin_polarisation_of_current_percent": 100}, "structure": {"cell": {"a": 7.67, "b": 7.564, "c": 7.545, "alpha": 90.22, "beta": 90.22, "gamma": 90.34}, "sites": [["Sr", "1a", -0.0038, 0.0036, 0.0122], ["Ca", "1a", -0.0026, 0.4843, 0.9875], ["Ca", "1a", 0.5109, -0.0203, 1.0067], ["Ca", "1a", 0.5162, 0.4659, 1.0069], ["Ca", "1a", 0.4704, 0.0331, 0.4951], ["Ca", "1a", 0.4741, 0.5076, 0.4968], ["Ca", "1a", 0.9523, 0.015, 0.5098], ["Ca", "1a", 0.9673, 0.4998, 0.4898], ["Mn", "1a", 0.2281, 0.2504, 0.7441], ["Mn", "1a", 0.2415, 0.2524, 0.2477], ["Mn", "1a", 0.7292, 0.2488, 0.2515], ["Mn", "1a", 0.7298, 0.7413, 0.7511], ["Mn", "1a", 0.7425, 0.7435, 0.2507], ["Mn", "1a", 0.7364, 0.2474, 0.7463], ["Ti", "1a", 0.235, 0.7467, 0.2514], ["Ti", "1a", 0.2603, 0.743, 0.7579], ["O", "1a", 0.1936, 0.2073, 0.4926], ["O", "1a", 0.2749, 0.7751, 0.5027], ["O", "1a", 0.1851, 0.5042, 0.7093], ["O", "1a", 0.1888, 0.4965, 0.2763], ["O", "1a", 0.172, 0.7286, 0.9924], ["O", "1a", 0.2441, 0.2919, -0.0047], ["O", "1a", 0.2697, 0.0023, 0.2128], ["O", "1a", 0.2577, 0.9983, 0.7781], ["O", "1a", 0.4793, 0.7005, 0.8053], ["O", "1a", 0.4882, 0.7085, 0.2143], ["O", "1a", 0.4818, 0.282, 0.7144], ["O", "1a", 0.4865, 0.294, 0.2848], ["O", "1a", 0.7688, 0.7818, 0.9998], ["O", "1a", 0.7087, 0.991, 0.7112], ["O", "1a", 0.7107, 0.2149, 0.0001], ["O", "1a", 0.7063, -0.0048, 0.283], ["O", "1a", 0.7817, 0.2676, 0.4946], ["O", "1a", 0.7199, 0.6982, 0.5011], ["O", "1a", 0.7903, 0.4932, 0.2127], ["O", "1a", 0.7771, 0.4969, 0.7808], ["O", "1a", 0.9836, 0.7888, 0.2962], ["O", "1a", 0.983, 0.2146, 0.7722]], "relaxed_in": "r²SCAN+U (U = 1.7 eV on Mn and 1.4 eV on Ti)", "starting_structure": "a calculated one from the Materials Project"}, "ground_state": {"method": "r²SCAN+U", "program": "dft", "energy_above_hull_meV_per_atom": 82, "magnetic_order": "ferrimagnetic"}, "notes_on_the_results": {"notes": ["The plasma frequency is 1.76 eV along a, 1.35 along c and 1.25 along b, with a root mean square of 1.47.", "The resistivity times λ is 86.0 × 10⁻¹⁶ Ω m² at 2° from a, 120 at 3° from the normal to the ab plane and 141 at 2° from the normal to the ac plane, with a harmonic mean of 111.", "The mean plasma frequency is 1.47 eV for the majority spin and 0.00 eV for the minority spin, which add in squares. In these sums the two spins have 0.04 and 0.00 states per eV and atom. With one relaxation time, the current's spin polarisation is 100%, in favour of the majority spin.", "The remaining notes are on the crystal's structure and ground state.", "The crystal's relaxation moved far from the starting structure.", "Against the structure on which the magnetic orders were first compared, the lowest one's relaxation shifts atoms by up to 0.08 Å.", "The crystal comes out as a metal with its U, which suits insulators: a U favours moments, and an order of charges or orbitals that would open a gap can be missed."]}, "run_times": {"this_property": ["r²SCAN+U single point with band energies, 3 runs (38 atoms, 200 k-points, spin-polarised): from 7.4 min (bands at 91 k-points) to 14 min (bands at 320 k-points) on 16 vCPUs (Intel Xeon), summing to 33 min.", "BoltzTraP2, band interpolation and Boltzmann transport, 2 runs (38 atoms, 4 bands): 2 s (91 irreducible k-points) and 3 s (246 irreducible k-points) on 4 vCPUs (AMD EPYC).", "Together these used 8.9 vCPU-hours."]}}